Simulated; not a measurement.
{"formula": "KPrP4O12", "space_group": "C2/c", "property": "relaxed structure and formation energy", "method": {"name": "r²SCAN", "program": "our DFT code", "known_error": "On compounds of trivalent lanthanides with 4f in the core in our tests, it missed measured volumes by 1.5% and five formation enthalpies by 0.1 eV per atom on average. Its competing phases and elements may have used any of our builds. Put on one zero, their energies agreed within 0.13 meV per atom in nine of ten, but about one magnetic run in fifty ended in another state."}, "notes": ["The hull is built from a list of measured and predicted phases of these elements, in the same method. Most of those were relaxed by a learned potential and then loosely by DFT, which in a few left the potential's cell as it was.", "A label such as P1 counts that element's sites, in the structure's order.", "The formation energy is relative to bcc K, double hcp Pr, black P (measured enthalpies usually start from red P or else from white P, which lies higher) and O₂ molecules.", "Pr is calculated as trivalent, with its 4f electrons held in the core, so their moment and levels are left out. Its PAW file is pslibrary's, regenerated with an added f projector that was set by agreement with VASP.", "Holding 4f in the core leaves false steps in formation energy from one lanthanide to the next. In our tests against measurement, and relative to La₂O₃, the sesquioxides in plain r²SCAN are bound too weakly by 0.4 eV for each Pr, 0.25 for Nd and 0.1 for Sm, and too strongly by up to 0.1 for Tb to Er and 0.2 for Tm. Gd's and Lu's, with 4f in the valence, are 0.15 and 0.2 too weak on that scale. The steps are smaller in alloys. The energy above the hull mostly cancels these steps. A frozen 4f shell overstates the lanthanides' contraction. In our r²SCAN tests against measured cells, insulators' volumes were typically 2% too large with Pr or Nd and 1 to 2% too small with Dy to Tm, against 0.5% too large with Y, La or Lu. Pr's filled 4f level can really lie above the anions' bands, and narrow the gap greatly. Pr₂O₃'s measured optical gap is 3.9 eV (quoted by Boust et al., arXiv:2110.00400), while in our test HSE06 gave 5.3 with Pr's 4f shell frozen.", "The gap in r²SCAN is usually too narrow, unless a real 4f level lies inside it."], "structure": {"cell": {"a": 7.928, "b": 12.493, "c": 10.704, "beta": 110.31}, "sites": [["K", "4e", 0, 0.1838, 0.25], ["Pr", "4e", 0, 0.8797, 0.25], ["P", "8f", 0.0412, 0.3293, 0.0016], ["P", "8f", 0.2156, 0.4779, 0.4414], ["O", "8f", 0.0619, 0.2458, 0.5941], ["O", "8f", 0.0705, 0.427, 0.9163], ["O", "8f", 0.0897, 0.375, 0.4248], ["O", "8f", 0.1562, 0.016, 0.4188], ["O", "8f", 0.208, 0.2976, 0.1123], ["O", "8f", 0.2182, 0.0231, 0.6719]], "relaxed_in": "r²SCAN", "before_relaxation": {"source": "a calculated one from the Materials Project", "space_group": "C2/c", "cell": {"a": 7.875, "b": 12.392, "c": 10.649, "beta": 110.36}, "sites": [["K", "4e", 0, 0.1833, 0.25], ["Pr", "4e", 0, 0.88, 0.25], ["P", "8f", 0.0409, 0.3283, 0.0019], ["P", "8f", 0.2153, 0.4782, 0.4396], ["O", "8f", 0.0637, 0.2447, 0.5937], ["O", "8f", 0.0706, 0.4261, 0.9163], ["O", "8f", 0.0888, 0.3753, 0.424], ["O", "8f", 0.1545, 0.0158, 0.4207], ["O", "8f", 0.2086, 0.2963, 0.1124], ["O", "8f", 0.2205, 0.0226, 0.6749]]}}, "values": {"formation_energy_eV_per_atom": -2.649, "energy_above_hull_meV_per_atom": 0, "band_gap_eV": 6.26, "gap_is_direct": true, "least_direct_gap_eV": 6.26, "density_g_per_cm3": 3.31, "volume_Å3_per_atom": 13.81, "magnetic_order_without_4f_moments": "none", "dimensions_of_bonding": 3, "is_polar": false, "nearest_neighbours_Å": {"P–O": 1.48, "Pr–O": 2.46, "K–O": 2.76}, "neighbours": {"K": "10 O (6 at 2.76 to 2.96 and 4 at 3.37 to 3.41 Å) [2 more O at 3.63 Å]", "Pr": "8 O (2 at 2.46, 4 at 2.48 and 2 at 2.49 Å) [PrO₈ triangular dodecahedron]", "P1 and P2": "4 O at 1.48 to 1.61 Å", "O1 and O6": "1 P at 1.48 to 1.49 Å, 1 Pr at 2.46 to 2.48 Å and 1 K at 3.37 to 3.41 Å", "O2": "2 P at 1.59 and 1.61 Å (135° apart)", "O3": "2 P at 1.60 and 1.61 Å (136° apart) and 1 K at 2.96 Å", "O4 and O5": "1 P at 1.49 Å, 1 Pr at 2.48 to 2.49 Å and 1 K at 2.76 to 2.93 Å"}, "shortest_distances_of_other_pairs_Å": {"K–P": 3.33, "K–Pr": 3.8}, "lowest_mixture_of_other_formulas": [{"formula": "PrP3O9", "space_group": "C222_1", "share_of_atoms": 0.722, "formation_energy_eV_per_atom": -2.706, "structure_is_from": "the Materials Project"}, {"formula": "KPO3", "space_group": "P2_1/c", "share_of_atoms": 0.278, "formation_energy_eV_per_atom": -2.45, "structure_is_from": "the Materials Project"}], "energy_above_that_mixture_meV_per_atom": -14}, "measured": ["Measured on KPrP4O12 (P21): volume 13.73 Å³/atom (296 K, diffraction)."], "notes_on_the_results": {"notes": ["DFT reaches this structure both by itself and after a learned potential has taken the relaxation's first steps. No distortion of lower symmetry was looked for, except any that an order of spins or orbitals brings, so the crystal may be unstable against one.", "Through its 8 O, Pr shares corners with 8 P. Through its 4 O, each P shares corners with 2 Pr and 2 P (P–O–P 135 to 136°). That count leaves out K.", "Another structure of this formula, a measured one (COD 2227111) in space group P2_1, lies 1 meV per atom below the crystal, which counts as a tie, and has nearly the same volume.", "The relaxed crystal is itself among the listed phases, one from the Materials Project, and the Materials Project or the COD lists a sample in its space group.", "No moments survive from a start with parallel spins.", "The band gap is direct, at Γ."]}, "run_times": {"relaxation_and_ground_state": ["The learned potential PET-OMat, first guess at the structure, which DFT may not use (36 atoms): 16 s on 4 vCPUs (AMD EPYC).", "Our DFT code, r²SCAN single point, 3 runs (36 atoms): from 12 s (3×3×3 k-mesh, spin-polarised) to 16 s (100 k-points) on 16 vCPUs (AMD EPYC), summing to 41 s.", "Our DFT code, r²SCAN relaxation, 2 runs (36 atoms): 12 s (12 k-points, 7 steps) and 19 s (3×3×3 k-mesh, 9 steps) on 16 vCPUs (AMD EPYC).", "Our DFT code, r²SCAN single point with band energies, 2 runs (36 atoms, 3×3×3 k-mesh): 8 s (bands at 5 k-points) and 23 s (bands at 76 k-points) on 16 vCPUs (AMD EPYC).", "Together these used 29 vCPU-minutes."]}}